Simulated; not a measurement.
{"formula": "Li8PbO6", "space_group": "R-3", "property": "band gap under pressure", "method": {"name": "r²SCAN, from cells of slightly less and more volume with the shape and atoms relaxed, at 0 K", "program": "dft", "known_error": "In our tests of r²SCAN on nine mostly stiff crystals without moments, the gap's dE/d ln V was on average 1.0 eV from the measured one and its dE/dP 7 meV per GPa, though a soft crystal's error per GPa can be many times that."}, "notes": ["The slopes leave out spin–orbit coupling, which can change them.", "The remaining notes are on the crystal's structure and ground state.", "The gap in r²SCAN is typically 20 to 30% too narrow, by our tests."], "structure": {"cell": {"a": 5.521, "c": 15.626}, "sites": [["Li", "6c", 0, 0, 0.3491], ["Li", "18f", 0.0199, 0.3712, 0.8787], ["Pb", "3a", 0, 0, 0], ["O", "18f", 0.0083, 0.3559, 0.7507]], "relaxed_in": "r²SCAN", "starting_structure": "a measured one from the Crystallography Open Database"}, "values": {"gap_slope_with_pressure_meV_per_GPa": 61.3, "gap_slope_with_log_volume_eV": -5.56, "least_direct_gap_slope_with_log_volume_eV": -5.72, "hydrostatic_bulk_modulus_GPa": 90.8}, "ground_state": {"method": "r²SCAN", "program": "dft", "energy_above_hull_meV_per_atom": 0, "band_gap_eV": 3.1, "band_gap_with_spin_orbit_eV": 3.12, "magnetic_order": "none"}, "notes_on_the_results": {"notes": ["With 2% less and more volume (steps of 0.02 in ln V), and the shape and atoms relaxed, the pressure changes by +1.89 and −1.74 GPa, which is a bulk modulus of 90.8 GPa. Each 1% of volume changes a by 0.33% and c by 0.33%.", "The r²SCAN gap changes by +111 meV when squeezed and by −111 meV when stretched, so dE/d ln V is −5.56 eV and dE/dP is 61.3 meV per GPa.", "The least direct gap changes by +115 meV when squeezed and by −114 meV when stretched, so its dE/d ln V is −5.72 eV and its dE/dP is 63.0 meV per GPa."]}, "run_times": {"this_property": ["r²SCAN relaxation in a fixed cell, 5 runs (15 atoms, 320 k-points): from 5 s (1 step) to 12 s (4 steps) on 16 vCPUs (AMD EPYC), summing to 42 s.", "r²SCAN single point with band energies, 3 runs (15 atoms, bands at 55 k-points): from 7 s to 8 s (both of those: 4×4×4 k-mesh) on 4 vCPUs (AMD EPYC), summing to 23 s.", "Together these used 13 vCPU-minutes."]}}